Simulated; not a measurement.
{"formula": "TaSe2", "space_group": "P6_3/mmc", "property": "electric field gradients and quadrupole couplings", "method": {"name": "r²SCAN+rVV10", "program": "dft", "known_error": "In our tests on 74 crystals, none a known magnet or with a U, 83 quadrupole couplings lay typically 10% from the measured ones, but small ones can be far off, and in four salts with nearly degenerate d orbitals Fe's Mössbauer splittings were mostly 1.6 to 3 times too large."}, "notes": ["The gradients are for atoms at rest. Vzz is the tensor's principal value of largest size. A coupling is the size of eQVzz/h, for the isotope's tabulated quadrupole moment Q (Stone, IAEA, INDC(NDS)-0833, 2021).", "Spin–orbit coupling is left out, which can move the gradients at and beside Ta. In our tests it moved some heavy elements' by next to nothing, and Bi's in Bi₂Se₃ by over half.", "The remaining notes are on the crystal's structure and ground state.", "The ground state's band edges weren't searched for again with spin–orbit coupling, so its gap with that may be too wide. The ground state's two gaps alone don't show whether spin–orbit coupling has inverted the bands.", "The magnetic orders were compared without spin–orbit coupling, which is strong on Ta, and can change which is lowest.", "r²SCAN+rVV10 can choose the wrong magnetic order, or give one to a crystal that really has none."], "caution": "The crystal's structure or ground state is in some doubt; see the notes after the results.", "values": {"sites": {"Ta": {"Vzz_1e21_V_per_m2": -18.2, "asymmetry": 0.05, "Vzz_axis": "along c", "isotope": "181Ta", "quadrupole_coupling_size_MHz": 1393, "highest_NQR_line_MHz": 298}, "Se": {"Vzz_1e21_V_per_m2": -6.14, "asymmetry": 0.03}}}, "structure": {"cell": {"a": 3.453, "c": 12.928}, "sites": [["Ta", "2b", 0, 0, 0.25], ["Se", "4f", "1/3", "2/3", 0.1211]], "relaxed_in": "r²SCAN+rVV10", "starting_structure": "a measured one from the Crystallography Open Database"}, "ground_state": {"method": "r²SCAN+rVV10", "program": "dft", "energy_above_hull_meV_per_atom": 0, "magnetic_order": "antiferromagnetic"}, "notes_on_the_results": {"notes": ["By Löwdin's projections, Ta's d orbitals hold 3.87 electrons, and dxy + dx²−y² − (dxz + dyz)/2 − dz² is −0.03, with z along the axis of Vzz. These counts move charge from anions to cations, so they compare only between sites with like neighbours, and to about 0.03 electron. A positive imbalance makes Vzz more positive, but uneven p orbitals, which aren't counted, often outweigh it.", "The gradients are those of the magnetic state, whose order, uneven filling of the orbitals or slight distortion can give a site a gradient or an asymmetry that the structure's symmetry forbids. Where it makes a site's atoms differ, the largest is given. Vzz runs from −18.2 to −17.3 at Ta and from −6.14 to −5.87 at Se. An NQR line leaves out the hyperfine field of that order, which would split it.", "The remaining notes are on the crystal's structure and ground state.", "Calculated moments can open a gap as narrow as this crystal's in one that is really a metal, as r²SCAN's do in TaSe₂, though a real gap may also be wider."]}, "run_times": {"this_property": ["r²SCAN+rVV10 single point with electric field gradients (24 atoms, 256 k-points, spin-polarised): 96 s on 16 vCPUs (AMD EPYC).", "r²SCAN+rVV10 single point (24 atoms, 256 k-points, spin-polarised): 2.0 min on 16 vCPUs (AMD EPYC).", "Together these used 57 vCPU-minutes."]}}